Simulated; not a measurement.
{"material": "amorphous In₇₀Sn₃₀ oxide", "nominal_atomic_percent": {"In": 26.42, "O": 62.26, "Sn": 11.32}, "how_its_cells_were_made": "The learned potential PET-MAD-S 1.6 cooled 6 melts of about 98 atoms (starting temperature 3500 to 3900 K) at 85 to 260 K/ps, with its pressure corrected to DFT's, to 45% of their starting temperature, and then to 300 K in a few ps. VASP, in r²SCAN+rVV10 without spin, then relaxed each glass's atoms and volume at 0 K. Springs kept the hot anions from pairing. So fast a quench leaves more disorder than a real glass has, and the composition may really crystallise or unmix.", "cells": 6, "density": {"method": "The volume that VASP's r²SCAN+rVV10 gave after the learned potential's quench.", "known_error": "It was 4% from the measured density (root mean square) in 45 oxide glasses and dense films.", "g_per_cm3": 6.72}, "thermal_conductivity": {"method": "Calculated by the harmonic theory of Allen and Feldman, in r²SCAN+rVV10 without spin, by our plane-wave PAW DFT code. That relaxed each cell's atoms again at its volume, to 0.003 eV/Å, and found its force constants by perturbation theory, at 500 eV and Γ. They were interpolated to 4×4×4 wavevectors, with the long-ranged forces of the Born charges. A mode's diffusivity sums its couplings to the others by the heat flux, and we gave that sum's delta function a Gaussian's standard deviation of 1 to 1.1 meV, which is four spacings of the lower half of the modes. The modes have Bose–Einstein statistics, and the structure is frozen at every temperature. Anharmonicity, the long free paths of sound waves, any electrons' heat and a film's interfaces are left out.", "known_error": "It usually reads low, and it failed its check on films. For about 55 bulk oxide glasses at room temperature, it gave a median 0.8 of the measured value, and 0.65 to 1.1 for eight in ten. About a quarter of those were measured as diffusivities, which we multiplied by our own heat capacities. For 19 oxide and nitride films the median was 0.8 too, but that range was 0.5 to 1.6, and it predicted the changes between one laboratory's films no better than assuming none. In–Zn and In–Ga–Zn oxides read 0.45 to 0.75, and no oxide of Hf or Zr could be checked. Other temperatures are nearly unchecked, and the cold values can be much lower still, as Si₃N₄'s was at 100 K.", "numerical_tests": "In tests on three to fourteen oxide cells each, other k-points, a higher cutoff or HSE06 moved the value at 300 K by under 2%. Twice the atoms moved Al₂O₃'s by 2%, and SiO₂'s by −1 ± 8%. VASP's force constants, with our own sum, agreed within 3% in two cells.", "cautions": ["Some of these results are doubtful; see the notes after them."], "at_300_k_w_per_m_k": 0.749, "its_standard_error_over_the_cells": 0.02, "by_cell_at_300_k_w_per_m_k": {"1": 0.746, "2": 0.738, "3": 0.772, "4": 0.815, "5": 0.748, "6": 0.675}, "thermal_diffusivity_at_300_k_mm2_per_s": 0.307, "by_temperature_w_per_m_k": {"100 K": 0.419, "150 K": 0.551, "200 K": 0.643, "250 K": 0.705, "300 K": 0.749, "400 K": 0.801, "500 K": 0.829, "600 K": 0.846}, "notes_on_the_results": {"cautions": ["In cell 6, some interpolated modes away from Γ are imaginary, and are left out."]}}, "minimum_thermal_conductivity": {"method": "Cahill and Pohl's formula, for comparison, with the speeds of sound from Voigt's averages of VASP's r²SCAN+rVV10 elastic constants. For those a learned potential proposed how the ions follow a strain.", "known_error": "For about 75 oxides and nitrides, the value at 300 K was a median 1.0 times the measured one, and 0.7 to 1.6 for eight in ten. Such cells' Young's moduli average about a fifth under the measured ones, so the speeds are probably a tenth low.", "longitudinal_and_transverse_speeds_km_per_s": [4.9, 2.48], "at_300_k_w_per_m_k": 0.88, "at_high_temperature_w_per_m_k": 0.98}, "thermodynamics": {"method": "Our harmonic sums over the same r²SCAN+rVV10 modes of our DFT code, at constant volume.", "known_error": "They weren't checked against measurements. They leave out anharmonicity, expansion, the glass transition and the configurational entropy.", "heat_capacity_j_per_g_k": {"100 K": 0.162, "150 K": 0.235, "200 K": 0.292, "250 K": 0.333, "300 K": 0.363, "400 K": 0.4, "500 K": 0.421, "600 K": 0.433}, "vibrational_entropy_at_300_k_j_per_k_and_mole_of_atoms": 21.7, "zero_point_energy_mev_per_atom": 62.8}, "vibrations": {"method": "Our sums over the same harmonic r²SCAN+rVV10 modes and Allen–Feldman diffusivities of our DFT code, with the cells pooled. A participation ratio is 1 where all atoms share a mode's energy equally.", "known_error": "They weren't checked against measurements. In four cells of various glasses, VASP's wavenumbers agreed within about 5 cm⁻¹ (root mean square). So small a cell describes the lowest band poorly, and overstates a localised mode's participation ratio.", "columns": ["per cent of the modes", "their mean diffusivity in mm²/s", "per cent of the conductivity at 300 K", "their mean participation ratio at Γ", "per cent of the infrared intensity at Γ, by the Born charges of every cell"], "by_wavenumber_per_cm": {"0 to 50": [1.9, 0.796, 6.4, 0.17, 0.3], "50 to 100": [9.4, 0.461, 17.8, 0.26, 1.5], "100 to 150": [11.7, 0.399, 18.9, 0.31, 2.2], "150 to 200": [9.8, 0.362, 13.9, 0.36, 4.6], "200 to 250": [8.5, 0.259, 8.4, 0.37, 5.9], "250 to 300": [7.0, 0.206, 5.2, 0.33, 9.4], "300 to 350": [6.8, 0.215, 4.9, 0.29, 10.7], "350 to 400": [6.7, 0.233, 5.0, 0.26, 13.2], "400 to 450": [6.6, 0.251, 4.9, 0.26, 14.6], "450 to 500": [6.6, 0.262, 4.7, 0.27, 12.5], "500 to 550": [6.4, 0.239, 3.9, 0.26, 8.0], "550 to 600": [5.8, 0.212, 2.8, 0.23, 5.7], "600 to 650": [5.3, 0.175, 1.9, 0.19, 5.2], "650 to 700": [4.1, 0.117, 0.9, 0.12, 3.5], "700 to 750": [2.7, 0.062, 0.3, 0.06, 2.0], "750 to 800": [0.6, 0.023, 0.0, 0.03, 0.7], "800 to 850": [0.2, 0.003, 0.0, 0.02, 0.2]}}, "dielectric_response": {"method": "Perturbation theory in r²SCAN+rVV10 by our DFT code, on a shifted 2×2×2 mesh, with the ions' part from the harmonic modes at Γ. One soft mode can dominate that part in a cell, so these are medians over every cell.", "known_error": "These weren't themselves checked against measurements. In 356 oxide cells both constants were a median 2% above those of a method in VASP, whose static constant erred by about 25% against measured oxides. That one was 1.6 to 1.8 times too high for five of nine films with much La or Zr, and only 0.4 to 0.6 of the four highest measured constants, those of Nb₂O₅, SrTa₂O₆, LaLuO₃ and a bismuth borate.", "electronic_dielectric_constant": 4.41, "static_dielectric_constant": 15.8, "mean_born_charges_e": {"In": 3.29, "O": -2.12, "Sn": 3.98}}, "notes_on_the_results": {"remarks": ["5 of the 6 melts showed Bragg peaks at first, and ended amorphous only when cooled again, faster."]}, "run_times": ["r²SCAN+rVV10 relaxation, perturbation theory with a field and Allen–Feldman sums in our DFT code, 6 runs (98 to 101 atoms): 600 to 763 s each on 16 vCPUs (AMD EPYC)."]}